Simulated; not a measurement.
{"formula": "Rb2CuBr3", "space_group": "Pnma", "property": "effective masses", "method": {"name": "r²SCAN+rVV10 without spin–orbit coupling or phonons, as the bare bands' conductivity masses, averaged over each edge's carriers at 300 K", "program": "The DFT code and BoltzTraP2 26.3.1", "known_error": "We have no test on bands as narrow as its holes', whose masses depend strongly on the functional, and whose real carriers often hop as small polarons, while in our tests the electrons' masses of 12 semiconductors were 8% off HSE06's."}, "notes": ["A carrier's mass is the harmonic mean over directions.", "The distance to the next band is the least at one k-point, among the states within 0.1 eV of the edge.", "The remaining notes are on the crystal's structure and ground state.", "r²SCAN+rVV10 puts Cu's and Ag's filled d levels too high, so such a compound's gap is typically 1 to 2 eV too narrow, and can close."], "structure": {"cell": {"a": 12.979, "b": 4.334, "c": 13.535}, "sites": [["Rb", "4c", 0.0147, 0.25, 0.1749], ["Rb", "4c", 0.1745, 0.25, 0.5249], ["Cu", "4c", 0.2563, 0.25, 0.8103], ["Br", "4c", 0.1368, 0.25, 0.9502], ["Br", "4c", 0.2748, 0.25, 0.2203], ["Br", "4c", 0.4373, 0.25, 0.8625]], "relaxed_in": "r²SCAN+rVV10", "starting_structure": "a calculated one from the Materials Project"}, "values": {"electron_mass_mₑ": 0.36, "electron_masses_by_direction_mₑ": {"along b": 0.29, "along c": 0.4, "along a": 0.42}, "electron_density_of_states_mass_mₑ": 0.36, "effective_density_of_conduction_states_at_300_K_per_cm3": 5.4e+18, "conduction_bottom_at": "Γ", "distance_to_the_next_conduction_band_eV": 0.68, "hole_mass_mₑ": 6.3, "hole_masses_by_direction_mₑ": {"along b": 2.5, "along c": 23, "along a": 36}, "hole_density_of_states_mass_mₑ": 10, "effective_density_of_valence_states_at_300_K_per_cm3": 7.9e+20, "valence_top_at": "Γ", "distance_to_the_next_valence_band_eV": 0.0}, "ground_state": {"method": "r²SCAN+rVV10", "program": "dft", "energy_above_hull_meV_per_atom": 0, "magnetic_order": "none"}, "run_times": {"this_property": ["r²SCAN+rVV10 single point with band energies, 6 runs (24 atoms, 12 k-points): from 15 s (bands at 24 k-points) to 64 s (bands at 320 k-points) on 16 vCPUs (AMD EPYC), summing to 4.0 min.", "BoltzTraP2, band interpolation and Boltzmann transport (24 atoms, 14 bands, 244 irreducible k-points): 11 s on 4 vCPUs (AMD EPYC).", "Together these used 64 vCPU-minutes."]}}